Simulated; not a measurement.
{"formula": "Rb2LiAsS4", "space_group": "Fddd", "property": "refractive index and optical absorption", "method": {"name": "r²SCAN+rVV10 by independent particles, moved to HSE06's gap, without excitons, local fields, phonons or spin–orbit coupling", "program": "dft", "known_error": "In our tests on 54 crystals with direct gaps over 1.2 eV, it missed the refractive index measured below the gap by 3% on average, while Abbe numbers were about a quarter too high, and absorption near the edge was often only half the measured."}, "notes": ["The onsets share the error of HSE06's gap. In our tests on 150 semiconductors to which it gave 1 to 4 eV, HSE06 missed the measured gap by 0.3 eV on average, and was up to about 1 eV too narrow in ionic ones.", "The remaining notes are on the crystal's structure and ground state.", "The gap in r²SCAN+rVV10 is typically 20 to 30% too narrow, by our tests."], "structure": {"origin_choice": 2, "cell": {"a": 5.771, "b": 13.046, "c": 23.692}, "sites": [["Rb", "16g", 0.125, 0.125, 0.3033], ["Li", "8a", 0.125, 0.125, 0.125], ["As", "8b", 0.125, 0.125, 0.625], ["S", "32h", 0.0941, 0.2778, 0.8233]], "relaxed_in": "r²SCAN+rVV10", "starting_structure": "a calculated one from the Alexandria database"}, "values": {"refractive_index_at_long_wavelengths": 1.95, "electronic_permittivity": 3.8, "refractive_index_at_589_nm": 2.01, "refractive_index_at_589_nm_by_polarisation": {"along a": 2.02, "along b": 2.03, "along c": 2.0}, "birefringence_at_long_wavelengths": 0.026, "birefringence_at_589_nm": 0.029, "abbe_number": 19, "onset_of_direct_absorption_at_1_per_μm_eV": 3.48, "onset_above_band_gap_eV": 0.24, "onset_of_direct_absorption_at_10_per_μm_eV": 3.95, "direct_absorption_at_589_nm_per_μm": 0, "efficiency_of_an_ideal_solar_cell_0.5_μm_thick_by_direct_absorption_percent": 1.5}, "ground_state": {"method": "r²SCAN+rVV10", "program": "dft", "energy_above_hull_meV_per_atom": 31, "magnetic_order": "none"}, "notes_on_the_results": {"notes": ["Every transition is moved up by 0.83 eV, which makes the least direct gap 3.26 eV, as in HSE06. The band gap in HSE06 is 3.24 eV, and without phonons nothing is absorbed between the two.", "The transition across r²SCAN+rVV10's least direct gap, at Γ, is forbidden or nearly so: its Kane energy 2|p|²/m is under 0.01 eV. The first transition at that point whose mean Kane energy is 1 eV or more lies 0.60 eV higher.", "Some polarisation reaches 1 per μm at 3.47 eV, and at 3.65 eV all of them do, a spread of 0.18 eV. By axis, it is first reached at 3.65 eV along a, 3.47 eV along b and 3.50 eV along c.", "Up to 10 eV, the mean ε₂, smoothed by 0.1 eV, has peaks of 1.3 at 4.7 eV, 8.5 at 7.6 eV and 6.2 at 9.4 eV."]}, "run_times": {"this_property": ["HSE06 single point with band energies (16 atoms, 30 k-points, bands at 6 k-points): 31 s on 16 vCPUs (Intel Xeon).", "r²SCAN+rVV10 single point with independent-particle optics (16 atoms, 48 k-points, 24-point k-mesh for the optics, 140 bands, k·p interpolation between the k-points): 90 s on 4 vCPUs (Intel Xeon).", "r²SCAN+rVV10 single point with independent-particle optics (16 atoms, 48 k-points, 1 k-point for the optics, 30 empty bands): 75 s on 4 vCPUs (Intel Xeon).", "Together these used 19 vCPU-minutes."]}}